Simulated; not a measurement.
{"formula": "KZn4P3", "space_group": "R-3m", "property": "point defect", "of": {"defect": "P vacancy", "site": ["P", "6c", 0, 0, 0.265]}, "method": {"name": "r²SCAN supercell at one k-point, searched from several starting structures in PBEsol, corrected for its size, and set against HSE06's band edges", "program": "VASP 6.6.1, with our DFT code for the band edges and the permittivity, and pydefect 0.10.1 for the correction", "known_error": "Seven anion vacancies' levels were 0.6 eV from measured ones on average; formation energies were 0.5 eV off for Schottky and Frenkel pairs, nearly all in halides, and a like calculation of neutral oxygen vacancies was 0.8 eV off."}, "caution": "Some of these results are doubtful; see the notes after them.", "values": {"host_band_gap_eV": 1.2, "stable_charges": [1, 0], "further_charges_may_be_stable": true, "transition_levels": [{"charges": "+1/0", "above_valence_band_eV": 1.19, "below_conduction_band_eV": 0.01, "kind": "shallow donor"}], "formation_energy_with_fermi_level_at_valence_band_top_eV": {"+3": 0.94, "+1": 0.66, "0": 1.84}, "formation_energy_with_fermi_level_in_mid_gap_eV": 1.25, "growth_for_these_energies": {"favours_the_defect": "most", "chemical_potentials_from_elements_at_0_K_eV": {"P": -0.7}, "in_equilibrium_with": ["solid KZn₁₃ from the Materials Project", "solid KZnP from the Materials Project"]}, "opposite_growth": {"chemical_potentials_from_elements_at_0_K_eV": {"P": -0.37}, "in_equilibrium_with": ["solid KZnP from the Materials Project", "solid ZnP₂ from the Materials Project"], "adds_to_formation_energy_eV": 0.34}}, "structure": {"cell": {"a": 4.015, "c": 34.23}, "sites": [["K", "3a", 0, 0, 0], ["Zn", "6c", 0, 0, 0.1964], ["Zn", "6c", 0, 0, 0.4134], ["P", "3b", 0, 0, 0.5], ["P", "6c", 0, 0, 0.265]], "relaxed_in": "r²SCAN", "starting_structure": "a measured one from the Crystallography Open Database"}, "ground_state": {"method": "r²SCAN", "program": "our DFT code", "energy_above_hull_meV_per_atom": 0, "magnetic_order": "none"}, "notes_on_the_results": {"notes": ["Charges from +3 to +1 were calculated, in a supercell of 56 atoms whose images lie 10.6 Å apart. There, at one mean-value k-point, away from Γ, VASP relaxed eight defect structures with PBEsol, and then, with r²SCAN, the best at each charge that the defect held. A relaxation stops, often at its first step in the second functional, once it is predicted to gain under 4 meV more in the first or 8 meV in the second, and that gain is counted. One that runs out of steps may have up to 50 meV left. The size correction (after Kumagai and Oba) uses a static permittivity of 18 to 29 by axis. Of two sites it is on the one that is lowest at a charge of +3, by 0.42 eV in PBEsol. Its other charges were started only there, and on another site its levels may differ.", "Aligned by the mean electrostatic potential, HSE06's valence-band top lies 0.28 eV below r²SCAN's, and its conduction-band bottom 0.18 eV above r²SCAN's, whose gap is 0.73 eV with the supercell's settings. Unless it is said below, a deep level stays put while those edges move, so its depth changes by that edge's shift.", "The level (+1/0) is shallow: no supercell had that charge, and a hydrogen-like model with a calculated band mass of 0.34 free-electron masses binds it by under 0.01 eV.", "At a charge of +1, its 4 nearest Zn (at first 2.35 Å away) move by up to 0.3 Å outwards and 0.8 Å inwards.", "At a charge of +3 it or the atoms near it can rearrange, but the best such structure that was found misses being stable by 0.28 eV where it comes nearest: its 4 nearest Zn (at first 2.35 Å away) move about 0.55 Å outwards.", "No run was made at a charge of 0, so a deeper state there isn't ruled out. No run was made at a negative charge, since the search stops where PBEsol shows no level of the defect's own for more electrons, so such a state isn't ruled out.", "With the Fermi level at the conduction-band bottom, Zn on P's site and a distant vacancy of Zn together cost 2.5 eV less, so there this vacancy may turn into such a pair. A separate search, for the crystal's doping limits, found this defect lower, with a formation energy at the valence-band top of 1.84 eV at a charge of −1, 2.84 eV at −2 and 3.89 eV at −3, though perhaps on another site. So a stable charge or a level may be missing or wrong here.", "The remaining notes are on the crystal's structure and ground state.", "Learned potentials relaxed some other structures of this formula and put them higher, and DFT didn't calculate them, so one may still be lower.", "At its size, the gap in r²SCAN is typically 20 to 40% too narrow, by our tests, and can be under half the real one."]}, "run_times": {"this_property": ["Our DFT code, r²SCAN single point (8 atoms, 100 k-points): 7 s on 4 vCPUs (Intel Xeon).", "Our DFT code, HSE06 single point with band energies (8 atoms, 98 k-points, bands at 1 k-point): 18 s on 16 vCPUs (AMD EPYC).", "Our DFT code, r²SCAN single point with band energies (8 atoms, 98 k-points, bands at 4 k-points): 7 s on 4 vCPUs (Intel Xeon).", "Our DFT code, r²SCAN DFPT Γ-point phonons, permittivity and Born charges with their ground state (8 atoms, 169 k-points, 512-point k-mesh for the density and further k-points of its own for the field's response): 2.1 min on 16 vCPUs (Intel Xeon).", "pydefect, finite-size charge corrections, 10 runs: 1 to 4 s each on 4 vCPUs, summing to 25 s.", "Its runs, timed or not, include those on the perfect crystal, and any on an element, but not those behind its hull of competing phases."]}}